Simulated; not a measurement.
{"material": "amorphous Ta₇₂Hf₂₂Zr₆ oxide", "family": "optical oxide films and glasses", "design": {"base": "Ta", "second": "Hf", "second_percent": 22, "third": "Zr", "third_percent": 6, "fourth": null, "fourth_percent": 0}, "nominal_atomic_percent": {"Hf": 6.55, "O": 70.24, "Ta": 21.43, "Zr": 1.79}, "method": "One cell of this glass, which learned potentials quenched from the melt and DFT then relaxed. One cell's values scatter about the glass's. Springs kept the hot anions from pairing. So fast a quench leaves more disorder than a real glass has, and the composition may really crystallise or unmix. VASP then calculated the cells in r²SCAN+rVV10 at one k-point, without spin. A cell counts as relaxed if no force is over 0.15 eV/Å. A learned potential proposes how the ions follow a strain or a field, and directions in which it slides are pinned. That can leave one cell's modulus a fifth too high. The moduli are Voigt's averages, an upper bound. Neighbours are counted within 1.32 times the cation's usual distance to its three nearest anions, and their means are over the cations. The mean bond length averages each kind of bond's median. The formation energy is from the elements' crystals and molecules, whose runs had their own cutoff and k-meshes, with no correction. The electrons' responses are plain r²SCAN's. The spectrum is of independent electrons on a finer mesh, with the empty bands raised by HSE06's shift. Tauc's line is fitted where α is 30,000 to 200,000 per cm, and no gap is given where it ends well below the cells' lowest transitions. The index is at 633 nm, from ε∞ in a finite field, with that spectrum's dispersion.", "check_against_measurements": {"summary": "Against measurements on dense films and bulk glasses of oxides and oxynitrides, this method's mean error, and its root-mean-square error in a change, were: density 1% low and 5% (45 cases); Young's modulus 18% low and 21% (29 cases); index 1% high and 3% (34 cases); dielectric constant κ 3% low and 37% (76 cases); Tauc gap 13% low and 23% (31 cases, and 1 with no value). Over amorphous materials of all sorts, they were 1% high and 2% for 50 bond lengths, and 1% high and 13% for 53 coordination numbers. No formation energy or thermal conductivity was compared.", "properties": {"density": {"bar": "met", "least_change_taken_as_resolved": "12%"}, "Young's modulus": {"bar": "missed, with an error in a change of 21% (23% among films), against a bar of 11% and 64% for predicting no change", "least_change_taken_as_resolved": "26%"}, "refractive index": {"bar": "missed, with an error in a change of 4.1% among films, against a bar of 3.5% and 19% for predicting no change", "least_change_taken_as_resolved": "7%"}, "dielectric constant κ": {"bar": "missed, with an error in a change of 37% (45% among films), against a bar of 15% and 90% for predicting no change", "least_change_taken_as_resolved": "57%"}, "Tauc gap": {"bar": "missed, with an error in a change of 23%, against a bar of 9% and 39% for predicting no change", "least_change_taken_as_resolved": "26%"}, "mean bond length": {"bar": "missed, with an error in a change of 2.7% among films, against a bar of 2% and 22% for predicting no change", "least_change_taken_as_resolved": "4%"}, "mean coordination number": {"bar": "missed, with an error in a change of 13% (15% among films), against a bar of 10% and 69% for predicting no change", "least_change_taken_as_resolved": "17%"}}}, "atoms_in_the_cell": {"Hf": 7, "O": 73, "Ta": 22, "Zr": 2}, "density_g_per_cm3": 7.644, "youngs_modulus_gpa": 99.828, "mean_coordination": 5.871, "mean_bond_length_angstrom": 2.01, "formation_energy_ev_per_atom": -3.194, "bulk_modulus_gpa": 64.763, "shear_modulus_gpa": 40.153, "failures": [], "structure_from_the_learned_potential": {"cubic_cell_side_angstrom": 11.356, "positions_angstrom": {"Hf": [[10.532, 3.393, 7.376], [2.825, 4.578, 6.133], [6.441, 3.584, 6.805], [1.131, 6.709, 3.574], [10.293, 6.465, 6.394], [9.876, 5.437, 0.493], [6.366, 7.271, 5.761]], "O": [[1.144, 0.053, 5.393], [8.059, 4.548, 1.108], [7.019, 1.748, 5.878], [11.081, 4.569, 5.663], [10.131, 9.392, 0.675], [10.237, 7.046, 10.79], [4.351, 8.312, 2.831], [3.88, 1.051, 5.806], [8.986, 2.063, 7.784], [0.736, 4.662, 3.029], [4.642, 3.894, 6.321], [5.853, 1.664, 8.0], [4.728, 8.164, 6.437], [6.626, 5.766, 7.213], [7.688, 10.631, 1.429], [6.921, 8.398, 4.064], [10.3, 2.14, 5.669], [7.026, 3.753, 8.818], [5.306, 4.492, 2.733], [9.443, 3.617, 3.348], [7.684, 8.454, 10.993], [3.569, 10.854, 1.106], [3.259, 9.959, 9.528], [9.017, 9.206, 3.282], [1.222, 7.634, 9.856], [0.072, 4.174, 0.522], [2.964, 3.499, 1.256], [7.248, 4.102, 4.988], [10.742, 8.509, 6.805], [1.629, 8.617, 3.482], [4.848, 10.418, 7.613], [0.772, 6.743, 1.283], [4.971, 6.304, 4.644], [2.914, 6.902, 7.926], [7.861, 11.19, 7.505], [9.497, 0.49, 10.474], [1.886, 3.035, 5.312], [6.893, 11.117, 10.436], [8.492, 6.821, 5.461], [9.85, 10.639, 6.244], [10.666, 7.016, 4.395], [8.997, 7.241, 8.061], [5.688, 10.787, 2.672], [0.345, 11.326, 8.064], [-0.0, 5.725, 8.039], [2.191, 4.349, 7.942], [7.274, 8.719, 6.935], [2.137, 9.328, 7.087], [1.763, 1.003, 10.744], [2.265, 5.323, 10.643], [8.979, 4.832, 10.066], [11.355, 2.696, 8.995], [6.757, 6.021, 10.048], [7.602, 2.293, 10.886], [5.378, 3.93, 0.184], [0.769, 1.859, 3.436], [2.974, 10.952, 3.708], [3.738, 2.058, 3.227], [4.988, 7.916, 9.273], [2.967, 5.975, 2.42], [7.271, 6.072, 3.153], [9.18, 9.617, 9.263], [5.1, 1.396, 0.57], [9.556, 6.605, 2.075], [6.629, 2.53, 2.52], [9.064, 4.745, 7.244], [8.47, 0.334, 4.207], [6.279, 10.687, 5.155], [5.511, 6.71, 1.007], [1.876, 9.117, 0.943], [5.226, 9.293, 0.209], [0.556, 10.095, 10.448], [2.022, 6.142, 5.201]], "Ta": [[5.761, 11.003, 0.779], [7.333, 10.272, 3.562], [0.571, 10.2, 6.643], [5.992, 7.701, 10.857], [8.895, 9.323, 7.484], [1.68, 5.96, 8.906], [1.746, 4.872, 1.032], [2.348, 10.584, 10.951], [8.779, 0.931, 6.007], [8.034, 5.732, 8.575], [4.757, 2.826, 1.792], [2.447, 1.3, 4.433], [7.487, 4.096, 3.168], [4.794, 6.365, 2.801], [5.471, 0.38, 6.508], [11.184, 3.363, 4.089], [8.707, 10.152, 11.132], [7.073, 4.049, 10.865], [2.999, 9.517, 2.559], [3.844, 8.736, 7.934], [8.767, 7.367, 3.571], [0.242, 8.211, 11.344]], "Zr": [[0.004, 0.903, 9.786], [7.512, 1.32, 9.14]]}}, "structure_relaxed_by_dft": {"cubic_cell_side_angstrom": 11.265, "positions_angstrom": {"Hf": [[10.722, 3.513, 7.432], [2.773, 4.783, 6.119], [6.305, 3.577, 6.814], [1.067, 6.74, 3.417], [10.196, 6.435, 6.297], [9.847, 5.432, 0.489], [6.306, 7.133, 5.656]], "O": [[1.233, 0.088, 5.418], [8.013, 4.562, 1.147], [7.022, 1.797, 5.925], [11.081, 4.662, 5.612], [10.101, 9.235, 0.675], [10.216, 6.978, 10.559], [4.304, 8.221, 2.898], [3.897, 1.059, 5.842], [9.143, 1.943, 7.856], [0.717, 4.665, 2.962], [4.47, 3.875, 6.47], [5.818, 1.628, 8.031], [4.654, 8.006, 6.362], [6.573, 5.704, 7.186], [7.648, 10.55, 1.422], [6.849, 8.379, 4.009], [10.322, 2.237, 5.698], [7.051, 3.674, 8.77], [5.266, 4.433, 2.694], [9.361, 3.66, 3.426], [7.579, 8.351, 10.9], [3.538, 10.825, 1.067], [3.257, 9.951, 9.356], [8.988, 9.222, 3.332], [1.361, 7.524, 9.632], [0.026, 4.049, 0.56], [2.92, 3.347, 1.271], [7.045, 4.105, 4.977], [10.62, 8.46, 6.725], [1.533, 8.654, 3.315], [4.855, 10.207, 7.545], [0.7, 6.628, 1.171], [4.807, 6.119, 4.684], [2.905, 6.404, 7.662], [7.746, 11.105, 7.395], [9.411, 0.455, 10.462], [1.935, 3.161, 5.143], [6.872, 10.983, 10.332], [8.406, 6.718, 5.391], [9.83, 10.622, 6.259], [10.544, 7.022, 4.306], [8.878, 7.211, 7.97], [5.622, 10.686, 2.619], [0.467, 0.089, 8.024], [11.106, 5.718, 8.073], [1.651, 4.124, 7.656], [7.184, 8.637, 6.78], [2.05, 9.091, 7.066], [1.715, 1.013, 10.694], [2.228, 5.109, 10.509], [8.937, 4.778, 10.027], [11.209, 2.842, 9.211], [6.704, 5.939, 9.947], [7.567, 2.27, 10.875], [5.316, 3.904, 0.166], [0.789, 1.833, 3.427], [2.946, 10.911, 3.654], [3.817, 2.029, 3.254], [4.731, 7.688, 9.232], [2.926, 5.903, 2.317], [7.102, 6.081, 3.198], [9.103, 9.552, 9.172], [5.097, 1.381, 0.497], [9.384, 6.675, 1.974], [6.632, 2.481, 2.517], [9.036, 4.642, 7.169], [8.453, 0.415, 4.214], [6.226, 10.671, 5.093], [5.436, 6.63, 1.007], [1.964, 8.976, 0.82], [5.107, 9.19, 0.166], [0.562, 9.97, 10.288], [1.994, 6.248, 5.019]], "Ta": [[5.719, 10.891, 0.724], [7.3, 10.275, 3.541], [0.569, 10.167, 6.63], [5.878, 7.574, 10.75], [8.792, 9.254, 7.39], [1.602, 5.779, 8.832], [1.72, 4.72, 1.041], [2.351, 10.514, 10.808], [8.793, 1.026, 6.015], [8.042, 5.638, 8.493], [4.761, 2.771, 1.77], [2.494, 1.359, 4.457], [7.432, 4.073, 3.177], [4.736, 6.296, 2.819], [5.491, 0.359, 6.549], [11.166, 3.357, 4.103], [8.653, 10.009, 11.058], [7.039, 4.033, 10.82], [3.013, 9.484, 2.506], [3.775, 8.618, 7.843], [8.673, 7.378, 3.529], [0.295, 8.148, 11.13]], "Zr": [[11.229, 0.989, 9.743], [7.558, 1.337, 9.11]]}}, "run_times": ["melt and quench on the learned potential PET-MAD-S 1.6 (with VASP's single points, to correct its pressure), 6 runs (101 to 104 atoms): 6,402 to 12,570 s each on 4 vCPUs (AMD EPYC, Intel Xeon).", "r²SCAN+rVV10 relaxation in VASP, 6 runs (101 to 104 atoms): 387 to 5,026 s each on 16 vCPUs (AMD EPYC, Intel Xeon).", "r²SCAN response to a field in VASP, 4 runs (101 to 104 atoms): 1,949 to 3,487 s each on 16 vCPUs (AMD EPYC).", "r²SCAN+rVV10 force constants in VASP, 4 runs (101 to 104 atoms): 601 to 921 s each on 16 vCPUs (AMD EPYC, Intel Xeon).", "r²SCAN+rVV10 elastic constants in VASP, 6 runs (101 to 104 atoms): 1,292 to 1,478 s each on 16 vCPUs (AMD EPYC, Intel Xeon).", "HSE06 levels in VASP, 4 runs (101 to 104 atoms): 314 to 1,275 s each on 16 vCPUs (AMD EPYC, Intel Xeon).", "r²SCAN optical spectrum in VASP, 4 runs (101 to 104 atoms): 745 to 1,023 s each on 16 vCPUs (AMD EPYC)."]}